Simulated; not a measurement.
{"formula": "Mn3GaN", "space_group": "Pm-3m", "property": "Raman spectrum", "method": {"name": "harmonic modes at Γ, from force constants by displacements in r²SCAN", "program": "The DFT code, with our own scripts for the modes and their symmetries", "known_error": "In our tests on 8 metals, half of 23 measured Raman lines were met within 2.1%, but three were 13 to 15% off."}, "notes": ["The magnetic order has less symmetry than the atoms, and the modes are averaged over its domains, so any splitting that it causes is left out.", "Scattering by magnons is left out.", "The k-points can move a metal's low modes far: in our tests a denser mesh raised one by half in one metal, and made a large imaginary one real in another.", "The remaining notes are on the crystal's structure and ground state.", "r²SCAN can give a metal moments that are too large, or that the real one lacks, and can choose the wrong order.", "r²SCAN's large moments on Mn made several metals' volumes over 5% too large in our tests."], "caution": "Some of these results are doubtful; see the notes after them.", "structure": {"cell": {"a": 3.985}, "sites": [["Mn", "3c", 0, 0.5, 0.5], ["Ga", "1a", 0, 0, 0], ["N", "1b", 0.5, 0.5, 0.5]], "relaxed_in": "r²SCAN", "starting_structure": "a measured one from the Crystallography Open Database"}, "values": {"lines_allowed_by_symmetry": 0, "strongest_line_cm-1": null, "strongest_line_percent_of_area": null, "strongest_line_efficiency_1e-9_per_cm_per_sr": 0, "total_efficiency_1e-9_per_cm_per_sr": 0, "lines": [], "optical_modes_by_where_symmetry_allows_them": {"infrared": "3T1u", "neither Raman nor infrared": "T2u"}}, "ground_state": {"method": "r²SCAN", "program": "dft", "energy_above_hull_meV_per_atom": 0, "magnetic_order": "ferrimagnetic"}, "notes_on_the_results": {"notes": ["There is no first-order Raman line. Weaker scattering by pairs of phonons isn't calculated.", "The forces are far from proportional to the displacements, so these frequencies are rough.", "Its harmonic spectrum, by frozen waves, has a mode of 21i cm⁻¹ at M, so the crystal may distort at 0 K, and all of this is for the undistorted structure. r²SCAN can invent an imaginary mode in a magnetic metal: in our test it gave a stable ferromagnet (hcp Co) a large one, in two programs.", "The remaining notes are on the crystal's structure and ground state.", "Its volume ends 7% larger than in the measured structure from which it began, which is beyond the usual error.", "A non-collinear magnetic order, of which none was calculated, is likely to be lower."]}, "run_times": {"this_property": ["r²SCAN finite-difference Γ-point phonons with their ground state (5 atoms, 1,372 k-points, spin-polarised): 5.0 min on 16 vCPUs (AMD EPYC)."]}}